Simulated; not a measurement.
{"formula": "SrLa4Zn5", "space_group": "P4/mmm", "property": "Bader charges", "method": {"name": "r²SCAN, with Bader's analysis of the density", "program": "our DFT code", "known_error": "In our tests on over 100 crystals, our DFT code's and VASP's mean charges of an element differed by 0.01 e in the median, and by about 0.3 e at most, in perchlorates, where our DFT code's match a calculation with all the electrons."}, "notes": ["Sites are numbered by element in the order of the structure's list, and are given only where an element's atoms differ by 0.05 e or more.", "A Bader charge is not an oxidation state: in a salt it's usually smaller, and in an alloy it also counts how the atoms share the space.", "Our own script averages the atoms' charges, and gives any maximum of the density on a bond between two like atoms of a non-metal or metalloid to those atoms.", "Electrons between the atoms, as in an electride, count as an atom's unless the density has a maximum there."], "caution": "The crystal's structure or ground state is in some doubt; see the notes after the results.", "structure": {"cell": {"a": 3.779, "c": 18.898}, "sites": [["Sr", "1a", 0, 0, 0], ["La", "2g", 0, 0, 0.2047], ["La", "2g", 0, 0, 0.4004], ["Zn", "1d", 0.5, 0.5, 0.5], ["Zn", "2h", 0.5, 0.5, 0.1103], ["Zn", "2h", 0.5, 0.5, 0.303]], "relaxed_in": "r²SCAN", "starting_structure": "a calculated one, made by putting other elements into a structure from the Materials Project or the Crystallography Open Database and relaxing it with the learned potential PET-OMat"}, "values": {"mean_charges_e": {"Sr": 1.24, "La": 1.12, "Zn": -1.14}, "charges_of_unlike_sites_e": {"Zn1": -1.09, "Zn2": -1.2, "Zn3": -1.1}, "mean_basin_volumes_Å3": {"Sr": 21.8, "La": 25.9, "Zn": 28.9}}, "ground_state": {"method": "r²SCAN", "program": "our DFT code", "energy_above_hull_meV_per_atom": 16, "magnetic_order": "ferrimagnetic", "kind_of_order_is_decided_in_this_method": false}, "notes_on_the_results": {"notes": ["The remaining notes are on the crystal's structure and ground state.", "The magnetic order is undecided, since the lowest states are too close to rank with confidence. DFT often gives a metal weak moments that the real one lacks, so this one's may not be real."]}, "run_times": {"this_property": ["Our DFT code, r²SCAN single point with Bader charges (10 atoms, 324 k-points, spin-polarised): 30 s on 16 vCPUs (AMD EPYC)."]}}